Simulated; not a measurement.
{"formula": "FeNiGe4", "space_group": "I4/mcm", "property": "plasma frequency and Fermi velocity", "method": {"name": "r²SCAN", "program": "The DFT code and BoltzTraP2 26.3.1", "known_error": "In our tests on 28 metals, its plasma frequencies missed the measured ones by 13% in the median and were mostly too high, most of all in the magnets Fe and FeSn, at 1.7 and 2.6 times the measured."}, "notes": ["BoltzTraP2 interpolated the bands from 114 irreducible k-points. The sums over the Fermi surface are at 300 K, without spin–orbit coupling. The plasma frequency is Drude's, unscreened. All electrons are taken to have one mean free path λ, which isn't calculated. Correlations that make electrons heavier are left out.", "These are the figures of the magnetic order that is given, and can change much with that order.", "The remaining notes are on the crystal's structure and ground state.", "r²SCAN puts the magnetic metals Cr, Fe and Co too low in energy beside many of their compounds, so one that has been made can seem unstable, most of all where that element is among its competing phases.", "r²SCAN can give a metal moments that are too large, or that the real one lacks, and can choose the wrong order."], "values": {"plasma_frequency_eV": 2.84, "rms_fermi_velocity_1e5_m_per_s": 3.74, "resistivity_times_mean_free_path_1e-16_ohm_m2": 25.5, "lowest_plasma_frequency_eV": 2.8, "highest_plasma_frequency_eV": 2.91, "resistivity_times_mean_free_path_along_best_axis_1e-16_ohm_m2": 25.5, "resistivity_times_mean_free_path_along_worst_axis_1e-16_ohm_m2": 25.6}, "structure": {"cell": {"a": 5.777, "c": 10.377}, "sites": [["Fe", "4a", 0, 0, 0.25], ["Ni", "4c", 0, 0, 0], ["Ge", "16l", 0.1564, 0.6564, 0.1283]], "relaxed_in": "r²SCAN", "starting_structure": "a calculated one from the Alexandria database"}, "ground_state": {"method": "r²SCAN", "program": "dft", "energy_above_hull_meV_per_atom": 178, "magnetic_order": "antiferromagnetic"}, "notes_on_the_results": {"notes": ["The plasma frequency is 2.80 eV in the ab plane and 2.91 along c, with a root mean square of 2.84. On their own k-mesh, these sums have 0.32 states per eV and atom at the Fermi level.", "The resistivity times λ is 25.5 × 10⁻¹⁶ Ω m² in the ab plane and 25.6 along c, with a harmonic mean of 25.5."]}, "run_times": {"this_property": ["r²SCAN single point with band energies, 3 runs (12 atoms, 600 k-points, spin-polarised): from 29 s (bands at 50 k-points) to 2.0 min (bands at 320 k-points) on 16 vCPUs (Intel Xeon), summing to 3.2 min.", "BoltzTraP2, band interpolation and Boltzmann transport, 2 runs (12 atoms, 10 bands): 4 s (50 irreducible k-points) and 5 s (114 irreducible k-points) on 4 vCPUs (Intel Xeon).", "Together these used 52 vCPU-minutes."]}}